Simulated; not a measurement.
{"formula": "K3PuSi2O7", "space_group": "Cmcm", "property": "relaxed structure and formation energy", "method": {"name": "r²SCAN", "program": "dft", "known_error": "On compounds of Pa to Cm in our tests, with or without rVV10, it missed over 50 measured formation enthalpies by 0.07 to 0.08 eV per atom and 147 volumes by 2.2% on average."}, "notes": ["A learned potential took the relaxation's first steps, and DFT finished it. No distortion of lower symmetry was looked for, except any that an order of spins or orbitals brings, so the crystal may be unstable against one.", "The values with spin–orbit coupling rest on a further run, with no atom moved and the spins started along c. All the others leave it out. With Pa to Cm we haven't tested the coupling's effect on the formation energy against measurement, and it can differ much between functionals and between programs.", "The hull is built from a list of measured and predicted phases of these elements, in the same method. Most of those were relaxed by a learned potential and then loosely by DFT, which in a few left the potential's cell as it was.", "In our tests the cohesive energies of Th to Cm missed by up to 1 eV per atom.", "The density takes Pu's mass number as 244.", "A label such as K1 counts that element's sites, in the structure's order.", "A partly filled 5f shell has several states in r²SCAN, and a calculation can end in one that is up to 0.1 eV per atom above the lowest, with another gap and another ranking of the magnetic orders. An order of the 5f electrons can distort a crystal far more here than it really does: in our tests it strained a cubic one by 3.5%.", "The moments on plutonium are the spins alone, without the orbital moment, which opposes the spin and is usually as large or larger. The real moments on plutonium, and their order, may be quite different, or they may vanish. With five 5f electrons plutonium's real moment is about 1 μB at most, and with six it is zero, so a larger spin here doesn't mean a larger real moment.", "Plutonium has no stable isotope, so this crystal is radioactive.", "With spin–orbit coupling a gap in r²SCAN is usually too narrow, so it needn't be nearer the real one than the gap without.", "r²SCAN can choose the wrong magnetic order, or give one to a crystal that really has none."], "caution": "Some of these results are doubtful; see the notes after them.", "values": {"formation_energy_eV_per_atom": -2.825, "energy_above_hull_meV_per_atom": 0, "cohesive_energy_eV_per_atom": 5.52, "band_gap_eV": 1.13, "gap_is_direct": true, "least_direct_gap_eV": 1.13, "density_g_per_cm3": 4.16, "volume_Å3_per_atom": 16.25, "magnetic_order": "ferromagnetic", "kind_of_order_is_decided_in_this_method": false, "net_moment_μB_per_formula_unit": 5.0, "formation_energy_with_spin_orbit_eV_per_atom": -2.816, "band_gap_with_spin_orbit_eV": 0.69, "dimensions_of_bonding": 3, "is_polar": false, "nearest_neighbours_Å": {"Si–O": 1.62, "Pu–O": 2.35, "K–O": 2.75}, "neighbours": {"K1": "7 O (4 at 2.75, 1 at 2.86 and 2 at 2.96 Å)", "K2": "9 O at 2.81 to 3.34 Å and 1 Si at 3.27 Å [2 more O at 3.92 Å]", "Pu": "6 O at 2.35 Å [PuO₆ octahedron, angles 85 to 95°]", "Si": "4 O (2 at 1.62, 1 at 1.63 and 1 at 1.66 Å) [SiO₄ tetrahedron]", "O1": "2 Si at 1.66 Å (156° apart) and 1 K at 2.86 Å", "O2": "1 Si at 1.63 Å, 1 Pu at 2.35 Å and 4 K (1 at 2.81, 2 at 2.94 and 1 at 2.96 Å)", "O3": "1 Si at 1.62 Å, 1 Pu at 2.35 Å and 4 K at 2.75 to 3.34 Å"}, "shortest_distances_of_other_pairs_Å": {"Si–Si": 3.24, "K–Pu": 3.55, "Pu–Si": 3.86, "K–K": 3.98}, "lowest_mixture_of_other_formulas": [{"formula": "K2SiO3", "space_group": "Cmce", "share_of_atoms": 0.692, "formation_energy_eV_per_atom": -2.538, "structure_is_by_analogy": true}, {"formula": "Pu2SiO5", "space_group": "C2/c", "share_of_atoms": 0.308, "formation_energy_eV_per_atom": -3.351, "structure_is_by_analogy": true}], "energy_above_that_mixture_meV_per_atom": -37}, "structure": {"cell": {"a": 5.856, "b": 10.134, "c": 14.24}, "sites": [["K", "4c", 0, 0.0259, 0.25], ["K", "8f", 0, 0.3248, 0.593], ["Pu", "4a", 0, 0, 0], ["Si", "8f", 0, 0.343, 0.1361], ["O", "4c", 0, 0.3085, 0.25], ["O", "8f", 0, 0.2008, 0.0832], ["O", "16h", 0.2276, 0.4264, 0.1097]], "relaxed_in": "r²SCAN", "before_relaxation": {"source": "a guess, made by putting other elements into another crystal's structure, and relaxing or resizing it with learned potentials", "space_group": "P6_3/mmc", "cell": {"a": 5.877, "c": 14.328}, "sites": [["K", "2b", 0, 0, 0.25], ["K", "4f", "1/3", "2/3", 0.5868], ["Pu", "2a", 0, 0, 0], ["Si", "4f", "1/3", "2/3", 0.1353], ["O", "2c", "1/3", "2/3", 0.25], ["O", "12k", 0.1821, 0.3642, 0.0992]]}}, "notes_on_the_results": {"notes": ["The lowest orders that were compared lie within 1 meV per magnetic atom of each other, so in this method the crystal would order only below about 10 K, if at all, unless other pairs of spins couple more strongly.", "The crystal's relaxation began in space group P6_3/mmc with 26 atoms in the primitive cell, and didn't keep that symmetry.", "Through its 6 O, Pu shares corners with 6 Si. Through its 4 O, Si shares corners with 3 Pu and 1 Si (Si–O–Si 156°). That count leaves out K.", "The formation energy is relative to bcc K, distorted δ-Pu (not its usual form, antiferromagnetic in r²SCAN, unlike the real metal), diamond Si and O₂ molecules.", "The K₂SiO₃ in the mixture lies 5 meV per atom below a measured form, which is in space group P2_1/c (COD 1530995).", "Another structure of this formula, one built by analogy with a form of K₃LuSi₂O₇, in space group P6_3/mmc, lies 3 meV per atom above the crystal, which counts as a tie, and its volume is about 2% larger.", "The magnetic order is undecided, since the lowest states are too close to rank with confidence.", "The starting structure's symmetry leaves electrons in a partly filled degenerate level, so strains that split it were tried too, and led to this state.", "Spin–orbit coupling, which the search of orders leaves out, splits an f shell's levels by itself, so the real crystal may gain nothing by distorting.", "The band gap is direct, at Γ. Both edges of the gap belong to the majority spin. The valence bands are as high at the zone-boundary point k = (0.5, 0.5, 0), to within 0.01 eV. r²SCAN puts the filled 5f levels of plutonium too high and the empty ones too low, so the real gap may be much wider than r²SCAN's, as it was by 1.5 to 2 eV in our tests of three dioxides. Here k is in the reciprocal axes of the conventional cell."]}, "run_times": {"relaxation_and_ground_state": ["The learned potential PET-OMat, first guess at the structure, which DFT may not use (26 atoms): 7 s on 4 vCPUs (AMD EPYC).", "r²SCAN single point, 2 runs (26 atoms, spin-polarised): 73 s (50 k-points, light settings) and 88 s (32 k-points) on 4 vCPUs (Intel Xeon).", "r²SCAN single point, 24 runs (spin-polarised): from 12 s (26 atoms, 108 k-points, light settings) to 9.5 min (52 atoms, 98 k-points) on 16 vCPUs, summing to 41 min.", "r²SCAN relaxation, 3 runs (spin-polarised): from 4.0 min (26 atoms, 147 k-points, 7 steps) to 11 min (52 atoms, 15 k-points, 17 steps) on 16 vCPUs, summing to 19 min.", "r²SCAN single point with band energies, 3 runs (26 atoms, spin-polarised): from 44 s (16 k-points, bands at 14 k-points) to 1.9 min (96 k-points, bands at 67 k-points) on 16 vCPUs (Intel Xeon), summing to 3.8 min.", "r²SCAN+SOC single point with band energies, 2 runs (26 atoms, 16 k-points): 92 s (bands at 14 k-points) and 24 min (with a search for the band edges over many further k-points) on 16 vCPUs.", "Together these used 24 vCPU-hours."]}}